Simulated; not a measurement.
{"step": "BH* → B* + H*", "face": "Ir(211)", "about": "Part of a network of reactions for the thermal atomic layer deposition of Ir on itself. The slab was cut from the crystal at rev-vdW-DF2's lattice (a = 3.859 Å), and is 8.5 Å thick, with its lowest 50% of atoms held. It has (111) terraces three atoms wide, between (100) steps. In rev-vdW-DF2's tests of this slab with Cl, CO and an adatom, a finer k-mesh than the energies' moved an energy of adsorption by up to 0.008 eV (0.4%), a wider cell (where the site was the same) by 0.009 eV (0.5%), and more held layers by 0.02 eV (1.2%), where the percentages are of those energies' mean size.", "method": "Plane-wave PAW DFT in our DFT code. rev-vdW-DF2 made the structures and vibrations, from starts that learned potentials proposed, and r²SCAN+rVV10, optB88-vdW and RPBE are single points on those structures. optB88-vdW is close kin to rev-vdW-DF2, so their agreement shows little, and RPBE has no dispersion, so it binds large fragments too weakly. A star marks what is adsorbed. Each fragment is alone in its cell on a clean face, where a film that grows is crowded and rough. Energies are electronic, with no zero-point energy unless they say so. The slab is Ir72, with its lowest 36 atoms held, in a cell of 1.09 nm² by 22.5 Å, with a dipole correction. Its k-mesh is 2×2 shifted for structures and 3×3 shifted for energies, which are extrapolated from a Gaussian smearing of 0.2 eV. Each energy had a search for lower electronic states. rev-vdW-DF2's also tested for a magnet, and the other methods have spin only where it found one. Wavenumbers are with the slab held still, so by the reduced mass the stretch of a bond to one of its atoms is too low, by up to about half where that atom is much the lighter. Reactants and products are each at their lowest found, and apart, from runs that aren't among those timed here. Atoms count as bonded within 1.22 times the sum of their covalent radii plus 0.1 Å, and hollows of different stacking aren't told apart.", "search": "The learned potential PET-MAD began 18 scans and 40 guesses with the bonds half made, and refined the lowest, which it also tried at 24 other places. Another learned potential climbed from 32 copies of the lowest tops. DFT tried 2 of the lowest paths, and a lower one may exist. Moves between sites and conformers are taken to be faster than the step. One calculator jumped between all these structures, which is the likely cause of any warning on its trajectory's energy.", "known_errors": ["Against 15 barriers of small molecules on Ru, Rh, Ir and NiAl, derived from measurements (three are those of functionals that match molecular beams, one of them RPBE), the mean absolute error was 0.41 eV (46% of the mean size) in rev-vdW-DF2, 0.50 (55%) in r²SCAN+rVV10, 0.35 (39%) in optB88-vdW and 0.16 (18%) in RPBE. On average rev-vdW-DF2 put the 7 from the gas 0.56 eV (77%) too low, the 5 splittings on the surface 0.29 eV (31%) too low and the 3 recombinations 0.28 eV (22%) too high. In rev-vdW-DF2, 29 differences between them of over 0.2 eV (0.87 on average) were 58% off, and 86% had the right sign. So rev-vdW-DF2 missed our pass mark (0.2 eV and 25%, with differences under 50% off and 85% right in sign). RPBE met it. Trends between faces are barely tested. No measured case had a halogen, a precursor or a large ligand, or was on Mo or a silicide.", "A random 162 steps were searched again on PET-MAD alone, about three times as hard and from another seed. In rev-vdW-DF2 its top was over 0.1 eV lower (about 14% of a typical barrier) in 24, and that much higher in 11. Only 10 of the lower ones were converged saddles that lead to the products, and those were at most 0.5 eV lower.", "As a test of the program alone, VASP made r²SCAN+rVV10 single points on the same structures for 1099 steps of smaller fragments without spin. Its barriers differed from our DFT code's by a mean 0.004 eV (0.6% of their mean size), and by at most 0.03."], "outcome": "The top is a saddle that was converged on DFT's forces, with a negative curvature along its mode. DFT relaxations from its two sides gave the structures before and after it. Those could stop at 0.05 eV/Å, so either may be a shelf and no true minimum. The saddle's mode hardly changes the reacting B–H distance, so it's mainly another motion, such as a turn, a slide or an approach to the slab.", "top_above_the_reactants_eV": {"rev-vdW-DF2": 0.24, "r²SCAN+rVV10": 0.23, "optB88-vdW": 0.28, "RPBE": 0.27, "range": "0.05 eV, 20% of their mean size (0.05 eV without RPBE)"}, "reaction_energy_eV": {"rev-vdW-DF2": -0.45, "r²SCAN+rVV10": -0.62, "optB88-vdW": -0.36, "RPBE": -0.4, "range": "0.26 eV, 57% of their mean size (0.26 eV without RPBE)", "signs": "agree"}, "rates": {"about": "By transition-state theory, at kT/h over the highest in free energy of the top and the two sides, with no tunnelling, diffusion or count of equivalent paths. Where two fragments meet, a constant is per site, and is to be multiplied by both coverages. The adsorbate's atoms vibrate harmonically on a rigid slab, with imaginary modes and those under 50 cm⁻¹ raised to that, which understates the entropy of what is loosely bound.", "°C": [200, 300, 400], "forward": {"rev-vdW-DF2_zero_point_change_to_the_top_eV": -0.05, "rev-vdW-DF2_prefactor_over_the_top_at_300_°C_per_s": "7.9e+12", "log10_rate_constant_per_s": {"rev-vdW-DF2": [10.9, 11.3, 11.6], "r²SCAN+rVV10": [11.0, 11.4, 11.6], "optB88-vdW": [10.5, 10.9, 11.3], "RPBE": [10.6, 11.0, 11.3], "range": [0.5, 0.5, 0.3], "range_without_RPBE": [0.5, 0.5, 0.3]}}, "backward": {"rev-vdW-DF2_zero_point_change_to_the_top_eV": -0.02, "rev-vdW-DF2_prefactor_over_the_top_at_300_°C_per_s": "1.2e+13", "log10_rate_constant_per_s": {"rev-vdW-DF2": [5.9, 7.2, 8.1], "r²SCAN+rVV10": [4.2, 5.8, 6.9], "optB88-vdW": [6.4, 7.6, 8.5], "RPBE": [6.1, 7.4, 8.3], "range": [2.2, 1.8, 1.6], "range_without_RPBE": [2.2, 1.8, 1.6]}}}, "in_rev-vdW-DF2": {"apart": {"BH*": "B to 4 Ir", "B*": "B to 4 Ir", "H*": "H to 2 Ir"}, "along_the_path": {"before": {"eV_against_the_top_on_the_structures_mesh": -0.22, "parting_B1–H2_Å": 1.21, "bonded": "B to 4 Ir"}, "top": {"eV_against_the_top_on_the_structures_mesh": 0.0, "parting_B1–H2_Å": 1.26, "bonded": "B to 4 Ir"}, "after": {"eV_against_the_top_on_the_structures_mesh": -0.65, "parting_B1–H2_Å": 3.2, "bonded": "B to 4 Ir; H to 2 Ir"}}, "at_the_top": {"bonds_to_the_slab_Å": {"B1–Ir(s)": [2.13, 2.16, 2.17, 2.18]}, "own_bonds_Å": {"B1–H2": 1.26}, "bader_charge_e": 0.16, "bader_charges_e": {"B1": 0.57, "H2": -0.41}, "work_function_eV": {"clean": 5.53, "with_it": 5.48}, "d_band_centre_of_the_bonded_atoms_when_clean_eV": -2.06, "largest_move_of_a_slab_atom_Å": 0.08, "wavenumbers_cm-1": "531i 373 438 471 503 2132", "structure_Å": "B1 0.00 0.00 0.19; H2 -0.43 0.26 1.35; Ir(s) -0.62 1.40 -1.34; Ir(s) 1.51 -0.33 -1.28; Ir(s) -2.12 -0.38 0.06; Ir(s) 0.04 -2.17 0.01"}}, "run_times": ["a search for a fragment's poses with the learned potential PET-MAD (74 atoms): 91 s on 16 vCPUs (AMD EPYC).", "a search for a step's saddles with the learned potential PET-MAD (74 atoms): 786 s on 16 vCPUs (AMD EPYC).", "rev-vdW-DF2 search for a saddle and its ends in our DFT code, with the learned potential PET-MAD choosing the steps (74 atoms): 822 s on 16 vCPUs (AMD EPYC).", "rev-vdW-DF2 relaxation of a slab in our DFT code (72 atoms): 37 s on 16 vCPUs (AMD EPYC).", "rev-vdW-DF2 single point on a slab in our DFT code, with a search for lower electronic states, 3 runs (72 to 74 atoms): 26 to 293 s each on 16 vCPUs (AMD EPYC).", "r²SCAN+rVV10 single point on a slab in our DFT code, with a search for lower electronic states, 2 runs (72 to 74 atoms): 143 to 165 s each on 16 vCPUs (AMD EPYC).", "optB88-vdW single point on a slab in our DFT code, with a search for lower electronic states, 2 runs (72 to 74 atoms): 40 to 70 s each on 16 vCPUs (AMD EPYC, Intel Xeon).", "RPBE single point on a slab in our DFT code, with a search for lower electronic states, 2 runs (72 to 74 atoms): 47 to 67 s each on 16 vCPUs (AMD EPYC, Intel Xeon).", "searches for saddles and their ends with a learned potential, and not DFT (74 atoms): 16 s on one shared H100.", "rev-vdW-DF2 force constants of an adsorbate by finite differences in our DFT code (74 atoms): 255 s on 16 vCPUs (Intel Xeon)."]}